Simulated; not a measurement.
{"formula": "YCrO3", "space_group": "R-3c", "property": "relaxed structure and formation energy", "method": {"name": "r²SCAN+U (U = 1 eV on Cr)", "program": "dft", "known_error": "On oxides and halides with a U in our tests, it missed measured formation enthalpies by 0.03 eV per atom and volumes by 1% on average. Its competing phases and elements may have used any of our builds. Put on one zero, their energies agreed within 0.13 meV per atom in nine of ten, but about one magnetic run in fifty ended in another state."}, "notes": ["A learned potential took the relaxation's first steps, and DFT finished it. No distortion of lower symmetry was looked for, except any that an order of spins or orbitals brings, so the crystal may be unstable against one.", "The hull is built from a list of measured and predicted phases of these elements, in the same method. Most of those were relaxed by a learned potential and then loosely by DFT, which in a few left the potential's cell as it was.", "The energies of the metals with a U, and of O₂, F₂ and Cl₂, each have a shift that is fitted to measured formation enthalpies.", "The formation energy is relative to hcp Y (ferromagnetic in r²SCAN, unlike the real metal; the moments lower that metal by about 40 meV per Y atom), Cr's fitted energy and O₂'s fitted energy.", "In our tests on oxides, the gap in r²SCAN with a U missed measured ones by 0.5 eV on average, and was about as often too wide as too narrow.", "r²SCAN+U can choose the wrong magnetic order, or give one to a crystal that really has none."], "structure": {"cell": {"a": 5.439, "c": 12.804}, "sites": [["Y", "6a", 0, 0, 0.25], ["Cr", "6b", 0, 0, 0], ["O", "18e", 0.4071, 0, 0.25]], "relaxed_in": "r²SCAN+U (U = 1 eV on Cr)", "before_relaxation": {"source": "a calculated one from the Open Quantum Materials Database", "space_group": "R-3c", "cell": {"a": 5.472, "c": 12.818}, "sites": [["Y", "6a", 0, 0, 0.25], ["Cr", "6b", 0, 0, 0], ["O", "18e", 0.4045, 0, 0.25]]}}, "values": {"formation_energy_eV_per_atom": -3.166, "energy_above_hull_meV_per_atom": 60, "band_gap_eV": 3.08, "gap_is_direct": false, "least_direct_gap_eV": 3.12, "density_g_per_cm3": 5.74, "volume_Å3_per_atom": 10.93, "magnetic_order": "antiferromagnetic", "kind_of_order_is_decided_in_this_method": true, "net_moment_μB_per_formula_unit": 0.0, "dimensions_of_bonding": 3, "is_polar": false, "nearest_neighbours_Å": {"Cr–O": 1.96, "Y–O": 2.21}, "neighbours": {"Y": "9 O (3 at 2.21 and 6 at 2.70 Å) [3 more O at 3.22 Å]", "Cr": "6 O at 1.96 Å [CrO₆ octahedron, angles 87 to 93°]", "O": "2 Cr at 1.96 Å (150° apart) and 3 Y (1 at 2.21 and 2 at 2.70 Å)"}, "shortest_distances_of_other_pairs_Å": {"Y–Cr": 3.2, "Y–Y": 3.8, "Cr–Cr": 3.8}, "lowest_mixture_of_other_formulas": [{"formula": "Cr2O3", "space_group": "R-3c", "share_of_atoms": 0.5, "formation_energy_eV_per_atom": -2.375, "structure_is_from": "the Materials Project"}, {"formula": "Y2O3", "space_group": "Ia-3", "share_of_atoms": 0.5, "formation_energy_eV_per_atom": -3.96, "structure_is_from": "the Materials Project"}], "energy_above_that_mixture_meV_per_atom": 2}, "measured": ["Measured on YCrO3 (Pnma): density 5780 kg/m³.", "Measured on YCrO3 (Pnma): density 5780 kg/m³, or 5.78 g/cm³."], "notes_on_the_results": {"notes": ["Through its 9 O, Y shares faces with 2 Cr, edges with 6 Y and 6 Cr, and corners with 6 Y. Through its 6 O, Cr shares faces with 2 Y, edges with 6 Y, and corners with 6 Cr (Cr–O–Cr 150°).", "The crystal lies 60 meV per atom above another structure of this formula, one from the Materials Project in space group Pnma. That structure has a formation energy of −3.226 eV per atom and 11.0 Å³ per atom, and is listed with 20 atoms in its primitive cell. On its own mesh of k-points, that structure's gap is 3.0 eV in r²SCAN+U (a full calculation may find another magnetic order, and a gap that differs by about 1 eV). The Materials Project or the COD lists a sample in that space group.", "The relaxed crystal is itself among the listed phases, one built by analogy with a form of LaCrO₃.", "Occupations of the d shells' natural orbitals, out of 1 for each spin, with U = 1 eV on Cr: Cr, majority 0.98 × 3, 0.30 × 2 and minority 0.24 × 2, 0.11, 0.10 × 2.", "The band gap is indirect, from the zone-boundary point k = (0, 0.5, 1) to Γ. The least direct gap lies at the zone-boundary point k = (0, 0.5, 1). Here k is in the reciprocal axes of the conventional cell."]}, "run_times": {"relaxation_and_ground_state": ["The learned potential PET-OMat, first guess at the structure, which DFT may not use (10 atoms): 9 s on 4 vCPUs (Intel Xeon).", "r²SCAN+U single point, 11 runs: from 5 s (10 atoms, 108 k-points, light settings) to 26 s (20 atoms, 54 k-points, spin-polarised, light settings) on 4 vCPUs (Intel Xeon), summing to 2.6 min.", "r²SCAN+U single point (20 atoms, 64 k-points, spin-polarised, light settings): 9 s on 16 vCPUs (AMD EPYC).", "r²SCAN+U relaxation (10 atoms, 108 k-points, spin-polarised, 6 steps): 23 s on 4 vCPUs (Intel Xeon).", "r²SCAN+U relaxation (10 atoms, 108 k-points, spin-polarised, 5 steps): 7 s on 16 vCPUs (AMD EPYC).", "r²SCAN+U single point with band energies, 2 runs (10 atoms, 7×7×7 k-mesh, spin-polarised): 5 s (bands at 22 k-points) and 6 s (bands at 92 k-points) on 16 vCPUs (AMD EPYC).", "Together these used 20 vCPU-minutes."]}}